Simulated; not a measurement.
{"formula": "CaLa2Pd4Sb3", "space_group": "P-4m2", "property": "orbital make-up of the electronic states", "method": {"name": "r²SCAN, with Löwdin's projections of the states", "program": "our DFT code", "known_error": "In our tests on 61 crystals, our DFT code and VASP agreed within 0.05 eV on a centre and 1 point on a share nine times in ten, but another choice of orbitals often changes a share by 10 to 60% of itself, and typically moves a centre by 0.1 eV, or by 0.3 for an early metal's d and 0.7 for a metal's p."}, "notes": ["Our DFT code projects the states on free atoms' orbitals, made orthogonal by Löwdin's method, and our own script averages over energy, so counts and shares are approximate.", "A shell's centre is the mean energy of the middle 80% of its filled states, over all its element's atoms, and its marks are the means around their 10% and 90% points. Its count includes its share of the bonds, so a formally empty shell has one too.", "Energies are from the Fermi level, and states are counted down to −12 eV, or −17 for La 5d, Sb 5s and Sb 5p. A shell may have gaps between its marks, so its centre is a mean and needn't be a level. Weight in a distant band can pull a mark far out, and the centre too.", "Densities of states are of both spins, and are converged to about 5%, except beside narrow peaks and in dips. Those at the Fermi level are averaged over about 0.1 eV, so beside a steep edge they take in its tail.", "The rest of the states lies in shells that aren't named, such as most elements' outer s, or in no orbital, as between the atoms. Most metals' empty p shells aren't projected on, so their neighbours' counts and shares take in part of that weight.", "The empty d shell of Ca is projected on for the shares, and not for the counts.", "The d shells of Ca and La are wide enough to take in part of the neighbours' states, so their weight in the filled states and at the Fermi level can be too high.", "The f shell of La is empty in the free atom, so its count is mixed in from other states, and its weight in the filled states and at the Fermi level depends much on the projection.", "These states are calculated without spin–orbit coupling, which would split Sb 5p."], "values": {"filled_shells": {"La 5d": {"electrons_per_atom": 2.1, "centre_eV": -2.28, "lower_mark_eV": null, "upper_mark_eV": -0.3}, "La 4f": {"electrons_per_atom": 0.2, "centre_eV": -1.85, "lower_mark_eV": -4.6, "upper_mark_eV": -0.2}, "Pd 4d": {"electrons_per_atom": 9.4, "centre_eV": -3.23, "lower_mark_eV": -4.6, "upper_mark_eV": -1.7}, "Sb 5s": {"electrons_per_atom": 1.5, "centre_eV": -9.95, "lower_mark_eV": -10.4, "upper_mark_eV": -5.8}, "Sb 5p": {"electrons_per_atom": 3.7, "centre_eV": -3.2, "lower_mark_eV": -5.1, "upper_mark_eV": -0.7}}, "states_at_the_fermi_level_per_eV_per_atom": 0.33, "mean_states_per_eV_per_atom_in_ranges_from_the_fermi_level": {"−1.5 to 0 eV": 0.61, "−0.3 to 0 eV": 0.42, "0 to 0.3 eV": 0.31, "0 to 1.5 eV": 0.48}, "shares_at_the_fermi_level_percent": {"La 5d": 31, "Sb 5p": 24, "Pd 4d": 20, "Ca 3d": 6, "La 4f": 4, "Sb 5s": 1, "the rest": 12}, "states_at_the_fermi_level_per_eV_per_atom_of_its_element": {"Ca 3d": 0.22, "La 5d": 0.52, "La 4f": 0.069, "Pd 4d": 0.17, "Sb 5s": 0.015, "Sb 5p": 0.27}}, "structure": {"cell": {"a": 4.546, "c": 11.384}, "sites": [["Ca", "1a", 0, 0, 0], ["La", "2g", 0, 0.5, 0.2839], ["Pd", "1c", 0.5, 0.5, 0.5], ["Pd", "1d", 0, 0, 0.5], ["Pd", "2g", 0, 0.5, 0.8564], ["Sb", "1b", 0.5, 0.5, 0], ["Sb", "2g", 0, 0.5, 0.6292]], "relaxed_in": "r²SCAN", "starting_structure": "a calculated one from the Alexandria database"}, "ground_state": {"method": "r²SCAN", "program": "our DFT code", "energy_above_hull_meV_per_atom": 91, "magnetic_order": "none"}, "notes_on_the_results": {"notes": ["Part of La 5d lies far down, among the s bands, which pull its lower mark down to −6.7 eV, so that isn't given as a value.", "Within 1.5 eV of the Fermi level the density of states, per eV and atom and averaged over about 0.1 eV, is highest (1.41) at the upper end of that range. Within 1.5 eV of the Fermi level it is lowest (0.30) at +0.10 eV."]}, "run_times": {"this_property": ["Our DFT code, r²SCAN single point with density of states, 2 runs (10 atoms, 192 k-points, 1,350-point k-mesh for the density of states): 45 to 66 s each on 16 vCPUs (Intel Xeon).", "Of these, the runs added for the analysis of the shells (methods run: r²SCAN) used 12 vCPU-minutes.", "Of these, the runs added for the analysis of the Fermi level (methods run: r²SCAN) used 18 vCPU-minutes.", "A calculation may also rest on runs that weren't added for it."]}}